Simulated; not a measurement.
{"formula": "Cu2ZrSe3", "space_group": "C2/m", "property": "elastic stiffness", "method": {"name": "r²SCAN, from the stresses under strains of about 1% with the atoms relaxed, at 0 K", "program": "dft", "known_error": "In our tests of r²SCAN on semiconductors and insulators without moments, the bulk modulus was typically 6% from the measured one (167 crystals), and the shear modulus 4%, mostly too high (57)."}, "notes": ["The constants are the independent ones, in Voigt's notation, with x along a and y in the plane of a and b.", "The first three moduli are a polycrystal's, as Hill's means of Reuss's and Voigt's bounds, and they give the sound speeds and the Debye temperature. The hydrostatic bulk modulus is a single crystal's, in the limit of zero pressure. The minimum conductivity is Cahill's estimate of what vibrations alone would carry in the same solid fully disordered, at high temperature, and isn't the crystal's.", "An elastically stable crystal can still have unstable vibrations.", "The remaining notes are on the crystal's structure and ground state.", "r²SCAN puts Cu's and Ag's filled d levels too high, so such a compound's gap is typically 0.6 to 1.1 eV too narrow, and can close."], "values": {"bulk_modulus_GPa": 52.0, "shear_modulus_GPa": 24.1, "young_modulus_GPa": 62.7, "poisson_ratio": 0.3, "elastically_stable": true, "elastic_constants_GPa": {"C11": 103, "C12": 34.4, "C13": 34.5, "C22": 113, "C23": 34.9, "C33": 73.8, "C44": 18.6, "C55": 24.0, "C66": 21.6, "C15": 16.1, "C25": 8.6, "C35": 8.5, "C46": 1.9}, "density_g_per_cm3": 5.93, "hydrostatic_bulk_modulus_GPa": 48.7, "bulk_modulus_bounds_GPa": [48.7, 55.2], "shear_modulus_bounds_GPa": [23.0, 25.2], "universal_anisotropy_index": 0.61, "bulk_over_shear_modulus": 2.15, "young_moduli_along_x_y_z_GPa": [77.7, 92.3, 56.6], "linear_compressibilities_along_x_y_z_per_TPa": [6.47, 4.7, 9.38], "longitudinal_sound_speed_km_per_s": 3.76, "transverse_sound_speed_km_per_s": 2.02, "mean_sound_speed_km_per_s": 2.25, "debye_temperature_K": 242, "minimum_lattice_thermal_conductivity_W_per_m_K": 0.57}, "structure": {"cell": {"a": 19.284, "b": 3.878, "c": 6.869, "beta": 97.23}, "sites": [["Cu", "4i", 0.0459, 0, 0.1596], ["Cu", "4i", 0.2899, 0, 0.5619], ["Zr", "4i", 0.3527, 0, 0.9558], ["Se", "4i", 0.0826, 0, 0.8311], ["Se", "4i", 0.2459, 0, 0.2188], ["Se", "4i", 0.4153, 0, 0.6468]], "relaxed_in": "r²SCAN", "starting_structure": "a calculated one, made by putting other elements into a structure from the Materials Project or the Crystallography Open Database and relaxing it with the learned potential PET-OMat"}, "ground_state": {"method": "r²SCAN", "program": "dft", "energy_above_hull_meV_per_atom": 0, "magnetic_order": "none"}, "run_times": {"this_property": ["r²SCAN relaxation in a fixed cell for the elastic constants, 3 runs (12 atoms, 225 k-points, 5 steps): 4 to 5 s each on one H100 GPU, summing to 14 s.", "r²SCAN relaxation in a fixed cell for the elastic constants, 5 runs (12 atoms, 225 k-points): from 86 s (4 steps) to 4.1 min (6 steps) on 4 vCPUs (Intel Xeon), summing to 13 min.", "r²SCAN relaxation in a fixed cell for the elastic constants (12 atoms, 225 k-points, 5 steps): 66 s on 16 vCPUs (Intel Xeon).", "r²SCAN single point for the elastic constants (12 atoms, 225 k-points): 58 s on 4 vCPUs (Intel Xeon Platinum 8259CL).", "Together these used 75 vCPU-minutes and 14 s of an H100."]}}